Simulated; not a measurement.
{"series": "Zr(N(CH3)2)3(Cp)* + H* → Zr(N(CH3)2)2(Cp)* + HN(CH3)2* (Cp is cyclopentadienyl, C5H5), on the clean faces of conductors", "what_changes": "the face", "about": "These values are gathered from the members' own records, and the series may have further members that aren't given here. A pair of members is compared in the methods that have both. The methods disagree on it if two put it in opposite orders, each by more than any stated margin, and it's otherwise too close to tell if one is within that margin. Signs are counted likewise. A percentage is null where the mean size is within the margin. Agreement between methods doesn't show that they're right.", "quantities": [{"quantity": "the reaction's energy, in eV", "methods_and_checks": ["Plane-wave PAW DFT. rev-vdW-DF2 made the structures and vibrations, from starts that learned potentials proposed, and r²SCAN+rVV10, optB88-vdW and RPBE are single points on those structures. optB88-vdW is close kin to rev-vdW-DF2, so their agreement shows little, and RPBE has no dispersion, so it binds large fragments too weakly. A star marks what is adsorbed. Each fragment is alone in its cell on a clean face, where a film that grows is crowded and rough. Energies are electronic, with no zero-point energy unless they say so. Against 9 binding energies of H, O and small molecules on Ru, Rh and Ir, derived from measurements, the mean absolute error was 0.33 eV (29% of the mean size) in rev-vdW-DF2, 0.49 (43%) in r²SCAN+rVV10, 0.33 (29%) in optB88-vdW and 0.29 (25%) in RPBE. In rev-vdW-DF2, all of them were too strong. RPBE's error is mostly that of NH₃ and two alkanes, which it binds too weakly or not at all. In rev-vdW-DF2, 7 differences between them of over 0.2 eV (0.61 on average) were 25% off, and 100% had the right sign. So rev-vdW-DF2 missed our pass mark (0.2 eV and 25%, with differences under 50% off and 85% right in sign). Trends between faces are barely tested. No measured case had a halogen, a precursor or a large ligand, or was on Mo or a compound. In all 26 whole reactions that were checked against tabulated enthalpies (of metal halides, carbonyls and RuO₄), all four methods put the way from the gaseous precursor to the film too far uphill, by a mean 1.6 to 1.9 eV a molecule (47% to 57% of the mean size). Their spread doesn't show this error, and how it's shared among the steps is unknown."], "members": [{"member": "D0₂₃-ZrAl₃(110)", "note": "Zr(N(CH3)2)3(Cp)* is taken as it lands from the gas, with no full bond from its Zr to the slab. A form with one may be much lower, and may be the one in which it lands on another face.", "rev-vdW-DF2": -1.45, "r²SCAN+rVV10": -1.53, "optB88-vdW": -1.31, "RPBE": -1.48}, {"member": "ZrSi₂(021)", "note": "Zr(N(CH3)2)3(Cp)* is taken as it lands from the gas, with no full bond from its Zr to the slab. A form with one may be much lower, and may be the one in which it lands on another face.", "rev-vdW-DF2": -1.15, "optB88-vdW": -0.96, "RPBE": -0.19}]}, {"quantity": "the barrier, as the rise from the reactants to the highest of them, the top and the products, in eV", "methods_and_checks": ["Plane-wave PAW DFT. rev-vdW-DF2 made the structures and vibrations, from starts that learned potentials proposed, and r²SCAN+rVV10, optB88-vdW and RPBE are single points on those structures. optB88-vdW is close kin to rev-vdW-DF2, so their agreement shows little, and RPBE has no dispersion, so it binds large fragments too weakly. A star marks what is adsorbed. Each fragment is alone in its cell on a clean face, where a film that grows is crowded and rough. Energies are electronic, with no zero-point energy unless they say so. Against 15 barriers of small molecules on Ru, Rh, Ir and NiAl, derived from measurements (three are those of functionals that match molecular beams, one of them RPBE), the mean absolute error was 0.41 eV (46% of the mean size) in rev-vdW-DF2, 0.50 (55%) in r²SCAN+rVV10, 0.35 (39%) in optB88-vdW and 0.16 (18%) in RPBE. On average rev-vdW-DF2 put the 7 from the gas 0.56 eV (77%) too low, the 5 splittings on the surface 0.29 eV (31%) too low and the 3 recombinations 0.28 eV (22%) too high. In rev-vdW-DF2, 29 differences between them of over 0.2 eV (0.87 on average) were 58% off, and 86% had the right sign. So rev-vdW-DF2 missed our pass mark (0.2 eV and 25%, with differences under 50% off and 85% right in sign). RPBE met it. Trends between faces are barely tested. No measured case had a halogen, a precursor or a large ligand, or was on Mo or a silicide. In all 26 whole reactions that were checked against tabulated enthalpies (of metal halides, carbonyls and RuO₄), all four methods put the way from the gaseous precursor to the film too far uphill, by a mean 1.6 to 1.9 eV a molecule (47% to 57% of the mean size). Their spread doesn't show this error, and how it's shared among the steps is unknown."], "members": [{"member": "D0₂₃-ZrAl₃(110)", "note": "Zr(N(CH3)2)3(Cp)* is taken as it lands from the gas, with no full bond from its Zr to the slab. A form with one may be much lower, and may be the one in which it lands on another face. ", "rev-vdW-DF2": 1.1, "r²SCAN+rVV10": 1.14, "optB88-vdW": 1.2, "RPBE": 1.31}, {"member": "ZrSi₂(021)", "note": "Zr(N(CH3)2)3(Cp)* is taken as it lands from the gas, with no full bond from its Zr to the slab. A form with one may be much lower, and may be the one in which it lands on another face. ", "r²SCAN+rVV10": 1.2, "optB88-vdW": 1.28, "RPBE": 1.59}]}]}